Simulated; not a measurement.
{"formula": "Cu2AlSeS2", "space_group": "Cc", "property": "orbital make-up of the electronic states", "method": {"name": "r²SCAN, with Löwdin's projections of the states", "program": "our DFT code", "known_error": "In our tests on 61 crystals, our DFT code and VASP agreed within 0.05 eV on a centre and 1 point on a share nine times in ten, but another choice of orbitals often changes a share by 10 to 60% of itself, and typically moves a centre by 0.1 eV, or by 0.3 for an early metal's d and 0.7 for a metal's p."}, "notes": ["Our DFT code projects the states on free atoms' orbitals, made orthogonal by Löwdin's method, and our own script averages over energy, so counts and shares are approximate.", "A shell's centre is the mean energy of the middle 80% of its filled states, over all its element's atoms, and its marks are the means around their 10% and 90% points. Its count includes its share of the bonds, so a formally empty shell has one too.", "Energies are from the Fermi level, and states are counted down to −12 eV, or −17 for Al 3p, Se 4p and S 3p. A shell may have gaps between its marks, so its centre is a mean and needn't be a level. Weight in a distant band can pull a mark far out, and the centre too.", "Densities of states are of both spins, and are converged to about 5%, except beside narrow peaks and in dips. Those at the Fermi level are averaged over about 0.1 eV, so beside a steep edge they take in its tail.", "The rest of the states lies in shells that aren't named, such as most elements' outer s, or in no orbital, as between the atoms. Most metals' empty p shells aren't projected on, so their neighbours' counts and shares take in part of that weight.", "These states are calculated without spin–orbit coupling, which would split Se 4p."], "structure": {"cell": {"a": 6.574, "b": 11.322, "c": 6.531, "beta": 109.45}, "sites": [["Cu", "4a", 0, 0.0823, 0], ["Cu", "4a", 0.0384, 0.2405, 0.504], ["Al", "4a", 0.0403, 0.4087, 0.025], ["Se", "4a", 0.3984, 0.0852, 0.1345], ["S", "4a", 0.4035, 0.2519, 0.6369], ["S", "4a", 0.4025, 0.4157, 0.1349]], "relaxed_in": "r²SCAN", "starting_structure": "a calculated one from the Open Quantum Materials Database"}, "values": {"filled_shells": {"Cu 3d": {"electrons_per_atom": 9.6, "centre_eV": -2.11, "lower_mark_eV": -3.9, "upper_mark_eV": -0.8}, "Al 3p": {"electrons_per_atom": 1.7, "centre_eV": null, "lower_mark_eV": null, "upper_mark_eV": -1.7}, "Se 4p": {"electrons_per_atom": 4.7, "centre_eV": -3.34, "lower_mark_eV": -5.7, "upper_mark_eV": -0.8}, "S 3p": {"electrons_per_atom": 4.9, "centre_eV": -3.74, "lower_mark_eV": -5.7, "upper_mark_eV": -0.7}}, "states_at_the_fermi_level_per_eV_per_atom": 0.55, "mean_states_per_eV_per_atom_in_ranges_from_the_fermi_level": {"−1.5 to 0 eV": 0.95, "−0.3 to 0 eV": 0.63, "0 to 0.3 eV": 0.47, "0 to 1.5 eV": 0.11}, "shares_at_the_fermi_level_percent": {"Cu 3d": 44, "S 3p": 40, "Se 4p": 11, "Al 3p": 1, "the rest": 4}, "states_at_the_fermi_level_per_eV_per_atom_of_its_element": {"Cu 3d": 0.73, "Al 3p": 0.046, "Se 4p": 0.35, "S 3p": 0.65}}, "ground_state": {"method": "r²SCAN", "program": "our DFT code", "energy_above_hull_meV_per_atom": 34, "magnetic_order": "none"}, "notes_on_the_results": {"notes": ["Part of Al 3p lies far down, among the s bands, which pull its lower mark down to −13.6 eV, and can pull its centre too, which comes out at −6.83 eV, so neither is given as a value.", "Within 1.5 eV of the Fermi level the density of states, per eV and atom and averaged over about 0.1 eV, is highest (1.25) at −1.40 eV. It stays above half of that from −2.33 to −0.18 eV, which reaches beyond those 1.5 eV. Within 1.5 eV of the Fermi level it is lowest (0.000) at the upper end of that range."]}, "run_times": {"this_property": ["Our DFT code, r²SCAN single point with density of states (12 atoms, 294 k-points, 1,584-point k-mesh for the density of states): 1.8 min on 16 vCPUs (AMD EPYC)."]}}